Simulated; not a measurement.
{"formula": "Ca3CmTi4O12", "space_group": "Pm", "property": "plasma frequency and Fermi velocity", "method": {"name": "r²SCAN+U (U = 1.4 eV on Ti)", "program": "The DFT code and BoltzTraP2 26.3.1", "known_error": "In our tests on 28 metals, its plasma frequencies missed the measured ones by 13% in the median and were mostly too high, most of all in the magnets Fe and FeSn, at 1.7 and 2.6 times the measured."}, "notes": ["BoltzTraP2 interpolated the bands from 260 irreducible k-points. The sums over the Fermi surface are at 300 K, without spin–orbit coupling. The plasma frequency is Drude's, unscreened. All electrons are taken to have one mean free path λ, which isn't calculated. Correlations that make electrons heavier are left out.", "In reality an actinide's 5f bands are much changed by spin–orbit coupling and by correlation, which are left out, so these figures are only a rough guide wherever those bands reach the Fermi level.", "These figures depend on the U, and this method can leave a real Mott insulator metallic.", "These are the figures of the magnetic order that is given, and can change much with that order.", "The remaining notes are on the crystal's structure and ground state.", "Nearly all the compounds of Cm from which the hull is built are copies of like elements' compounds, so a missing competing phase is likelier than usual.", "r²SCAN+U can choose the wrong magnetic order, or give one to a crystal that really has none."], "caution": "The crystal's structure or ground state is in some doubt; see the notes after the results.", "values": {"plasma_frequency_eV": 1.7, "rms_fermi_velocity_1e5_m_per_s": 2.92, "resistivity_times_mean_free_path_1e-16_ohm_m2": 50.2, "lowest_plasma_frequency_eV": 1.5, "highest_plasma_frequency_eV": 1.91, "resistivity_times_mean_free_path_along_best_axis_1e-16_ohm_m2": 42.4, "resistivity_times_mean_free_path_along_worst_axis_1e-16_ohm_m2": 60.6, "spin_polarisation_of_current_percent": -100}, "structure": {"cell": {"a": 5.395, "b": 7.682, "c": 5.493, "beta": 90.15}, "sites": [["Ca", "1a", 0, 0, 0], ["Ca", "1a", 0.4831, 0, 0.5015], ["Ca", "1b", 0.5025, 0.5, 0.5909], ["Cm", "1b", 0.9814, 0.5, 0.0952], ["Ti", "2c", 0.4899, 0.2462, 0.0444], ["Ti", "2c", 0.9936, 0.2467, 0.547], ["O", "1a", 0.5712, 0, 0.0697], ["O", "1a", 0.9115, 0, 0.5645], ["O", "1b", 0.0729, 0.5, 0.5296], ["O", "1b", 0.4117, 0.5, 0.0225], ["O", "2c", 0.1977, 0.2111, 0.2514], ["O", "2c", 0.2857, 0.2069, 0.7542], ["O", "2c", 0.7026, 0.296, 0.3329], ["O", "2c", 0.7856, 0.2912, 0.8377]], "relaxed_in": "r²SCAN+U (U = 1.4 eV on Ti)", "starting_structure": "a guess, made by putting other elements into another crystal's structure, with its cell estimated from like compounds, by learned potentials and a fit to DFT's volumes"}, "ground_state": {"method": "r²SCAN+U", "program": "dft", "energy_above_hull_meV_per_atom": 0, "magnetic_order": "ferromagnetic"}, "notes_on_the_results": {"notes": ["The plasma frequency is 1.91 eV along b, 1.68 at 22° from c and 1.50 at 22° from the normal to the bc plane, with a root mean square of 1.70.", "The resistivity times λ is 42.4 × 10⁻¹⁶ Ω m² along b, 50.8 at 22° from c and 60.6 at 22° from the normal to the bc plane, with a harmonic mean of 50.2.", "The mean plasma frequency is 0.01 eV for the majority spin and 1.70 eV for the minority spin, which add in squares. In these sums the two spins have 0.00 and 0.15 states per eV and atom. With one relaxation time, the current's spin polarisation is 100%, in favour of the minority spin.", "The remaining notes are on the crystal's structure and ground state.", "The ground state's Fermi level lies about 0.6 eV above a gap of about 2.1 eV, with 1 electron between them for every 20 atoms.", "The crystal comes out as a metal with its U, which suits insulators: a U favours moments, and an order of charges or orbitals that would open a gap can be missed."]}, "run_times": {"this_property": ["r²SCAN+U single point with band energies, 3 runs (20 atoms, 480 k-points, spin-polarised): from 4.4 min (bands at 108 k-points) to 9.6 min (bands at 320 k-points) on 16 vCPUs (Intel Xeon), summing to 20 min.", "BoltzTraP2, band interpolation and Boltzmann transport, 2 runs (20 atoms, 9 bands): 2 s (108 irreducible k-points) and 3 s (260 irreducible k-points) on 4 vCPUs (AMD EPYC).", "Together these used 5.4 vCPU-hours."]}}